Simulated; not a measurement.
{"formula": "Mn3Co", "space_group": "P4/mmm", "property": "magnetic ground state among collinear orders", "method": {"name": "r²SCAN", "program": "dft", "known_error": "On metals of V to Ni other than oxides and halides in our tests, it told rightly whether a magnet has a net moment or is an antiferromagnet in 82 of 96, made strong magnets' net moments 14% too large on average, and gave moments to 13 of 22 that have no magnetic order. Its competing phases and elements may have used any of our builds. Put on one zero, their energies agreed within 0.13 meV per atom in nine of ten, but about one magnetic run in fifty ended in another state."}, "notes": ["The moments are spins alone, and a site's is that within a sphere whose radius is about 0.4 of its atom's shortest bond.", "A label such as Mn1 counts that element's sites, in the structure's order.", "The polarisation is averaged over about 0.1 eV.", "Moments that are too large can reverse the polarisation's sign, as they do in iron.", "r²SCAN puts the magnetic metals Cr, Fe and Co too low in energy beside many of their compounds, so one that has been made can seem unstable, most of all where that element is among its competing phases.", "In our tests r²SCAN made most magnetic metals' net moments too large, a few by over half. A weak moment can be several times too large, and even a large one may not be real.", "r²SCAN's large moments on Mn made several metals' volumes over 5% too large in our tests."], "caution": "Some of these results are doubtful; see the notes after them.", "values": {"magnetic_order": "ferrimagnetic", "kind_of_order_is_decided_in_this_method": true, "net_moment_μB_per_formula_unit": 4.71, "magnetisation_T": 1.06, "site_moments_μB": {"Mn1": -3.57, "Mn2": 3.44, "Co": 1.56}, "spin_polarisation_at_fermi_level_percent": 6, "list_of_orders": [{"order": "the ground state's order (spins opposed in all of the Mn1–Mn2 pairs at 2.57 Å, all of the Co–Mn1 pairs at 2.86 Å and none of the Mn2–Mn2 pairs at 2.86 Å)", "energy_meV_per_magnetic_atom": 0}, {"order": "spins opposed in half of the Mn1–Mn2 pairs at 2.57 Å, none of the Co–Mn1 pairs at 2.86 Å and none of the Mn2–Mn2 pairs at 2.86 Å", "energy_meV_per_magnetic_atom": 169}, {"order": "spins opposed in half of the Mn1–Mn2 pairs at 2.57 Å, none of the Co–Mn1 pairs at 2.86 Å and all of the Mn2–Mn2 pairs at 2.86 Å (1.1 μB on Co)", "energy_meV_per_magnetic_atom": 181}]}, "structure": {"cell": {"a": 4.049, "c": 3.153}, "sites": [["Mn", "1a", 0, 0, 0], ["Mn", "2e", 0, 0.5, 0.5], ["Co", "1c", 0.5, 0.5, 0]], "relaxed_in": "r²SCAN", "starting_structure": "a calculated one from the Alexandria database"}, "ground_state": {"method": "r²SCAN", "program": "dft", "energy_above_hull_meV_per_atom": 73}, "notes_on_the_results": {"notes": ["By their coarse meshes of k-points, the list's energies can be several meV off.", "The crystal's relaxation moved far from the starting structure.", "The crystal's relaxation began in space group Cmmm with 4 atoms in the primitive cell, and ended within 0.03 Å of the higher symmetry of space group P4/mmm.", "Another structure of this formula, one from the Materials Project in space group Cmcm, lies 9 meV per atom below the crystal.", "Spins are opposed in all of the Mn1–Mn2 pairs at 2.57 Å and in all of the Co–Mn1 pairs at 2.86 Å.", "This is the lowest state found from 17 collinear starts. The list's distances and energies, per Mn or Co atom, are from rougher runs with fewer k-points, on the structure relaxed from parallel spins. Some spins of a parallel start turned over by themselves, so there is no relaxed parallel state to compare with. One of the rougher runs did end with its spins parallel, at +238 on the list's scale. The list leaves out further states, from +191 up."]}}